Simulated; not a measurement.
{"material": "CoSi₂ on AlGaN₂(0001)", "family": "contacts to nitride semiconductors", "design": {"semiconductor": "AlGaN2", "face": "(0001)", "contact": "CoSi2"}, "name": "CoSi₂ on AlGaN₂(0001)", "semiconductor": "AlGaN2", "semiconductor_face": "(0001)", "contact": "CoSi2", "contact_structure": "fluorite type", "contact_space_group": "Fm-3m", "spin": "none, so any magnetic order is left out", "terminating_element": null, "segregated_element": null, "method": "Periodic cells of alternating semiconductor and contact, each with two interfaces and its own orientation of the contact, which takes the strain. The learned potential PET-MAD chose each cell's endings and arrangement. Our DFT code then relaxed all but the semiconductor's middle in r²SCAN (PAW, 480 eV). A barrier joins r²SCAN's Fermi level to the bulk's HSE06 band edges through the electrostatic potential in that middle, with spin–orbit coupling in the valence edge. It is the named face's, and the interface energy is the mean of that face's and the opposite one's. The interface energy is against the bulk semiconductor and the strained contact, whose strain energy is the learned potential's, at the chemical potentials given, which are in the middle of any range that is left free, and against the pure element for any added atoms. That with no reservoir has each cell at the potentials that favour it least, of those that the two crystals allow with the difference between the two mixed elements held as given. A relaxation has settled once its forces are under 0.12 eV/Å and the next step promises under 0.03 eV, or once they are under 0.35 eV/Å and two steps have gained under 0.03 eV.", "check_against_measurements": {"summary": "This method failed its comparison with measurements on such contacts. Against published electron barriers of 13 contacts on GaN and AlN, it was 1.16 eV off (root mean square), though studies of n-type and p-type layers differ by more than that among themselves. Within one study, the difference between two contacts was 1.00 eV off, which is worse than the 0.42 eV of predicting none. AlGaN₂, BN, most compounds and interface energies are unchecked. That comparison came before the search was made to favour stoichiometric faces, and a rerun of most of its cases was still worse than predicting none. The calculated gaps of GaN and AlN are 3.15 and 5.61 eV, against a measured 3.43 (Liu et al., MRS Proceedings) and 6.02 (Physical Review B 82, 075208, 2010). So these values are this method's, and aren't known to be a real contact's.", "properties": {}}, "notes": ["with one cell, the barrier is that of the arrangement found, and another search could give a different one", "across this face the ordered alloy is a stack of pure planes, and each face is tried with only three of its four endings, so which parent compound's layer the contact meets, and a surplus of up to a plane, needn't be a preference", "on this polar face the barrier is rough, as the potential's slope in the semiconductor's middle is followed in a straight line to the face", "every interface is clean and at 0 K; the search lets the outer 3 to 4 Å of each crystal mix, which for a reactive metal can take up most or all of the contact, as that may be only 11 Å thick", "the search is short and can miss the lowest arrangement, and the barriers have no image lowering or band bending", "the k-mesh is shifted to leave out the zone's centre, so states at a band's very edge aren't sampled; a negative barrier means that the Fermi level lies in the band, and its size is rough", "VASP supplied the band edges' small steps from the k-mesh to the true extrema, and the spin–orbit shift", "the two mixed elements' chemical potentials differ as the energies of formation of AlN and GaN do, or as nearly as the contact allows", "in choosing the cells, any more or less N than a stoichiometric face has was priced at whichever end of the semiconductor's range of chemical potentials favours it least", "AlGaN₂ is an ordered crystal, which stands for the alloy with equal parts", "the search could add or remove outer atoms, so the element that meets the contact needn't be the one that usually ends this face"], "electron_barrier_eV": 1.87, "hole_barrier_eV": 2.31, "hse06_band_gap_eV": 4.18, "interface_energy_J_per_m2": 1.51, "interface_energy_with_no_reservoir_J_per_m2": 1.57, "values_are": "means over the cells", "cells_without_a_result": 0, "barrier_standard_error_eV": 0.27, "barrier_standard_error_is": "from the 0.27 eV by which such a contact's cells usually scatter", "chemical_potentials_against_the_elements_eV": {"Al": -2.6, "Ga": -0.65, "N": -0.65, "Co": -0.62, "Si": -0.31}, "cells": [{"contact_face": "(100)", "contact_strains_percent": [2.5, -1.4], "area_angstrom2": 42.8, "formula": "Al20Co17Ga25N45Si35", "electron_barrier_eV": 1.87, "hole_barrier_eV": 2.31, "interface_energy_J_per_m2": 1.51, "rough_electron_barrier_at_the_opposite_face_eV": 0.07, "k_mesh": [6, 4, 1], "largest_force_eV_per_angstrom": 0.115, "relaxation_settled": true, "thickest_mixed_layer_angstrom": 0.0, "contact_atoms": 52, "contact_atoms_over_3.6_angstrom_from_the_semiconductors": 36, "structure_from_the_learned_potential": {"lattice_angstrom": [[0.0, 5.448, 0.0], [-7.864, -2.724, 0.0], [1.678, 1.556, 38.679]], "species": ["Si", "Si", "Si", "Si", "Si", "Si", "Co", "Co", "Co", "Co", "Si", "Si", "Si", "Si", "Si", "N", "N", "N", "N", "N", "Ga", "Ga", "Ga", "Ga", "Ga", "N", "N", "N", "N", "N", "Al", "Al", "Al", "Al", "Al", "N", "N", "N", "N", "N", "Ga", "Ga", "Ga", "Ga", "Ga", "N", "N", "N", "N", "N", "Al", "Al", "Al", "Al", "Al", "N", "N", "N", "N", "N", "Ga", "Ga", "Ga", "Ga", "Ga", "N", "N", "N", "N", "N", "Al", "Al", "Al", "Al", "Al", "N", "N", "N", "N", "N", "Ga", "Ga", "Ga", "Ga", "Ga", "N", "N", "N", "N", "N", "Al", "Al", "Al", "Al", "Al", "N", "N", "N", "N", "N", "Ga", "Ga", "Ga", "Ga", "Ga", "Co", "Si", "Si", "Si", "Si", "Si", "Si", "Co", "Co", "Co", "Si", "Si", "Si", "Si", "Si", "Si", "Co", "Co", "Co", "Si", "Si", "Si", "Si", "Si", "Si", "Co", "Co", "Co", "Si", "Si", "Si", "Si", "Si", "Si", "Co", "Co", "Co"], "cartesian_positions_angstrom": [[-1.336, 2.636, -15.055], [-4.103, 2.637, -15.051], [-4.077, 0.002, -15.04], [-1.365, 0.006, -14.992], [-6.655, -0.021, -14.984], [-6.647, 2.68, -14.964], [-2.751, 1.38, -13.643], [-2.744, 3.986, -13.684], [-0.117, 4.052, -13.601], [-5.324, -1.368, -13.555], [-1.318, 2.596, -12.346], [-7.657, -2.345, -12.341], [-4.304, 2.573, -12.358], [-6.611, -0.016, -12.353], [-3.751, -0.044, -12.302], [-3.241, -0.032, -10.566], [-1.551, 2.706, -10.553], [-7.814, -2.659, -10.556], [-4.636, 2.689, -10.573], [-6.344, 0.024, -10.541], [-1.578, 4.552, -9.947], [-6.264, 1.827, -9.873], [-4.777, -0.946, -9.834], [-3.109, 1.778, -9.828], [-0.005, 1.84, -9.772], [-1.572, 4.546, -7.975], [-6.283, 1.819, -7.932], [-4.732, -0.918, -7.911], [-3.136, 1.809, -7.907], [-0.001, 1.823, -7.868], [-3.14, -0.01, -7.317], [-0.003, 5.442, -7.314], [-1.576, 2.739, -7.301], [-4.718, 2.716, -7.298], [-6.289, 0.007, -7.288], [-6.289, 0.004, -5.428], [-3.144, -0.003, -5.447], [-4.719, 2.723, -5.435], [-0.003, -0.004, -5.444], [-1.577, 2.731, -5.437], [-7.866, -0.908, -4.749], [-4.716, -0.908, -4.744], [-6.293, 1.819, -4.742], [-1.574, 4.542, -4.742], [-3.146, 1.814, -4.747], [-7.864, -0.908, -2.798], [-4.718, -0.908, -2.798], [-6.291, 1.816, -2.798], [-1.573, 4.54, -2.798], [-3.145, 1.816, -2.798], [-6.291, 0.0, -2.226], [-3.145, 0.0, -2.226], [-4.718, 2.724, -2.226], [0.0, 0.0, -2.226], [-1.573, 2.724, -2.226], [-6.291, 0.0, -0.334], [-3.145, 0.0, -0.334], [-4.718, 2.724, -0.334], [0.0, 0.0, -0.334], [-1.573, 2.724, -0.334], [-7.864, -0.908, 0.334], [-4.718, -0.908, 0.334], [-6.291, 1.816, 0.334], [-1.573, 4.54, 0.334], [-3.145, 1.816, 0.334], [-7.864, -0.908, 2.3], [-4.718, -0.908, 2.3], [-6.291, 1.816, 2.3], [-1.573, 4.54, 2.3], [-3.145, 1.816, 2.3], [-6.291, 0.0, 2.872], [-3.145, 0.0, 2.872], [-4.718, 2.724, 2.872], [0.0, 0.0, 2.872], [-1.573, 2.724, 2.872], [-6.292, 0.002, 4.775], [-3.147, -0.0, 4.768], [-4.721, 2.725, 4.774], [0.0, 0.001, 4.774], [-1.573, 2.724, 4.768], [-7.865, -0.906, 5.424], [-4.718, -0.906, 5.424], [-6.292, 1.818, 5.429], [-1.575, 4.54, 5.419], [-3.144, 1.816, 5.419], [-1.578, 4.539, 7.387], [-3.14, 1.815, 7.386], [-4.719, -0.907, 7.402], [0.001, 1.817, 7.402], [-6.291, 1.819, 7.421], [-6.291, -0.005, 7.952], [-0.02, -0.001, 7.948], [-4.698, 2.723, 7.948], [-1.577, 2.73, 7.953], [-3.142, 0.006, 7.953], [-1.582, 2.731, 9.851], [-3.14, 0.006, 9.851], [-4.674, 2.714, 9.861], [-0.048, -0.008, 9.863], [-6.293, -0.018, 9.868], [-6.293, 1.879, 10.417], [-0.066, 1.788, 10.514], [-4.654, -0.938, 10.516], [-1.609, 4.517, 10.602], [-3.113, 1.792, 10.603], [-6.293, 0.11, 11.948], [-2.299, 4.277, 13.025], [-2.409, 1.558, 13.028], [-7.627, -1.235, 13.166], [-4.948, -1.226, 13.165], [-7.561, 1.462, 13.216], [-5.014, 1.454, 13.215], [-3.58, 0.149, 14.393], [-1.124, 2.874, 14.397], [-6.281, 2.874, 14.456], [-7.614, -1.189, 15.765], [-4.949, -1.189, 15.764], [-2.353, 1.511, 15.778], [-2.346, 4.239, 15.778], [-7.609, 1.491, 15.777], [-4.953, 1.49, 15.776], [-1.03, 0.149, 17.084], [-6.283, 0.148, 17.07], [-3.67, 2.873, 17.08], [-7.589, -1.208, 18.41], [-4.973, 1.513, 18.406], [-2.344, 4.229, 18.401], [-4.975, -1.214, 18.405], [-2.346, 1.518, 18.402], [-7.592, 1.506, 18.409], [-1.039, 2.869, 19.744], [-6.291, 2.87, 19.731], [-3.652, 0.146, 19.718], [-7.598, 1.52, 21.045], [-4.97, -1.212, 21.023], [-2.343, 1.498, 21.041], [-4.97, 1.505, 21.019], [-2.346, 4.246, 21.036], [-7.597, -1.226, 21.056], [-1.051, 0.146, 22.417], [-6.251, 0.142, 22.352], [-3.688, 2.87, 22.345]]}, "structure_relaxed_in_r2scan": {"lattice_angstrom": [[0.0, 5.448, 0.0], [-7.864, -2.724, 0.0], [1.696, 1.564, 38.689]], "species": ["Si", "Si", "Si", "Si", "Si", "Si", "Co", "Co", "Co", "Co", "Si", "Si", "Si", "Si", "Si", "N", "N", "N", "N", "N", "Ga", "Ga", "Ga", "Ga", "Ga", "N", "N", "N", "N", "N", "Al", "Al", "Al", "Al", "Al", "N", "N", "N", "N", "N", "Ga", "Ga", "Ga", "Ga", "Ga", "N", "N", "N", "N", "N", "Al", "Al", "Al", "Al", "Al", "N", "N", "N", "N", "N", "Ga", "Ga", "Ga", "Ga", "Ga", "N", "N", "N", "N", "N", "Al", "Al", "Al", "Al", "Al", "N", "N", "N", "N", "N", "Ga", "Ga", "Ga", "Ga", "Ga", "N", "N", "N", "N", "N", "Al", "Al", "Al", "Al", "Al", "N", "N", "N", "N", "N", "Ga", "Ga", "Ga", "Ga", "Ga", "Co", "Si", "Si", "Si", "Si", "Si", "Si", "Co", "Co", "Co", "Si", "Si", "Si", "Si", "Si", "Si", "Co", "Co", "Co", "Si", "Si", "Si", "Si", "Si", "Si", "Co", "Co", "Co", "Si", "Si", "Si", "Si", "Si", "Si", "Co", "Co", "Co"], "cartesian_positions_angstrom": [[-1.372, 2.64, -15.028], [-4.137, 2.66, -15.029], [-4.104, -0.004, -15.002], [-1.397, -0.004, -14.976], [-6.683, -0.019, -14.965], [-6.672, 2.68, -14.956], [-2.796, 1.414, -13.606], [-2.797, 3.973, -13.656], [-0.144, 4.056, -13.582], [-5.378, -1.368, -13.485], [-1.317, 2.562, -12.348], [-7.572, -2.323, -12.37], [-4.331, 2.572, -12.352], [-6.648, -0.001, -12.339], [-3.774, -0.032, -12.301], [-3.245, -0.03, -10.533], [-1.549, 2.697, -10.52], [-7.799, -2.66, -10.538], [-4.636, 2.682, -10.533], [-6.348, 0.017, -10.494], [-1.569, 4.551, -9.99], [-6.265, 1.821, -9.868], [-4.779, -0.952, -9.836], [-3.107, 1.777, -9.825], [-0.007, 1.831, -9.765], [-1.568, 4.547, -7.972], [-6.279, 1.818, -7.907], [-4.73, -0.92, -7.892], [-3.134, 1.81, -7.887], [-0.0, 1.821, -7.845], [-3.135, -0.012, -7.33], [-0.003, 5.44, -7.32], [-1.574, 2.742, -7.312], [-4.714, 2.716, -7.302], [-6.286, 0.006, -7.294], [-6.286, 0.002, -5.417], [-3.141, -0.005, -5.44], [-4.716, 2.721, -5.423], [-0.002, -0.006, -5.433], [-1.574, 2.732, -5.428], [-7.864, -0.909, -4.758], [-4.712, -0.909, -4.752], [-6.291, 1.818, -4.748], [-1.572, 4.541, -4.748], [-3.142, 1.812, -4.756], [-7.864, -0.908, -2.798], [-4.718, -0.908, -2.798], [-6.291, 1.816, -2.798], [-1.573, 4.54, -2.798], [-3.145, 1.816, -2.798], [-6.291, 0.0, -2.226], [-3.145, 0.0, -2.226], [-4.718, 2.724, -2.226], [0.0, 0.0, -2.226], [-1.573, 2.724, -2.226], [-6.291, 0.0, -0.334], [-3.145, 0.0, -0.334], [-4.718, 2.724, -0.334], [0.0, 0.0, -0.334], [-1.573, 2.724, -0.334], [-7.864, -0.908, 0.334], [-4.718, -0.908, 0.334], [-6.291, 1.816, 0.334], [-1.573, 4.54, 0.334], [-3.145, 1.816, 0.334], [-7.864, -0.908, 2.3], [-4.718, -0.908, 2.3], [-6.291, 1.816, 2.3], [-1.573, 4.54, 2.3], [-3.145, 1.816, 2.3], [-6.291, 0.0, 2.872], [-3.145, 0.0, 2.872], [-4.718, 2.724, 2.872], [0.0, 0.0, 2.872], [-1.573, 2.724, 2.872], [-6.29, 0.002, 4.761], [-3.146, -0.002, 4.756], [-4.719, 2.723, 4.76], [0.002, -0.001, 4.76], [-1.571, 2.723, 4.756], [-7.863, -0.909, 5.429], [-4.718, -0.909, 5.429], [-6.29, 1.817, 5.436], [-1.574, 4.538, 5.426], [-3.143, 1.814, 5.426], [-1.578, 4.537, 7.376], [-3.138, 1.813, 7.376], [-4.717, -0.91, 7.385], [0.001, 1.813, 7.385], [-6.29, 1.818, 7.402], [-6.29, -0.007, 7.963], [-0.018, -0.004, 7.967], [-4.698, 2.721, 7.967], [-1.573, 2.726, 7.97], [-3.144, 0.003, 7.97], [-1.57, 2.719, 9.849], [-3.144, -0.002, 9.849], [-4.669, 2.709, 9.864], [-0.044, -0.017, 9.865], [-6.289, -0.018, 9.843], [-6.287, 1.868, 10.452], [-0.045, 1.785, 10.536], [-4.667, -0.938, 10.536], [-1.618, 4.504, 10.629], [-3.098, 1.782, 10.632], [-6.285, 0.112, 11.954], [-2.29, 4.286, 13.052], [-2.39, 1.548, 13.054], [-7.645, -1.226, 13.168], [-4.93, -1.22, 13.179], [-7.556, 1.462, 13.224], [-5.005, 1.463, 13.21], [-3.586, 0.16, 14.426], [-1.112, 2.888, 14.432], [-6.281, 2.879, 14.459], [-7.611, -1.186, 15.783], [-4.96, -1.172, 15.777], [-2.352, 1.52, 15.798], [-2.35, 4.245, 15.808], [-7.606, 1.495, 15.798], [-4.959, 1.482, 15.798], [-1.033, 0.157, 17.1], [-6.286, 0.152, 17.098], [-3.677, 2.879, 17.086], [-7.595, -1.2, 18.422], [-4.98, 1.517, 18.422], [-2.355, 4.235, 18.411], [-4.981, -1.21, 18.428], [-2.351, 1.523, 18.42], [-7.596, 1.507, 18.429], [-1.048, 2.878, 19.754], [-6.301, 2.877, 19.751], [-3.655, 0.156, 19.744], [-7.607, 1.519, 21.078], [-4.981, -1.2, 21.053], [-2.353, 1.508, 21.069], [-4.98, 1.508, 21.059], [-2.354, 4.248, 21.065], [-7.611, -1.215, 21.089], [-1.062, 0.154, 22.456], [-6.265, 0.146, 22.39], [-3.689, 2.878, 22.376]]}}], "notes_on_the_results": {"notes": ["the search could add or remove atoms at the chemical potentials given, as if from a reservoir, and the interface energy includes what that gained; had the two crystals been their only source, with pure elements left over or the alloy's proportions shifted, the same cells would give 1.57 J/m², or less if those elements reacted in turn"]}, "run_times": ["structure search with the learned potential PET-MAD, 2 runs (106 to 142 atoms): 506 to 741 s each on 16 vCPUs (AMD EPYC, Intel Xeon).", "r²SCAN relaxation in our DFT code (142 atoms): 317 s on 16 vCPUs (AMD EPYC).", "r²SCAN single point in our DFT code (142 atoms): 654 s on 16 vCPUs (AMD EPYC)."]}